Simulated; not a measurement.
{"formula": "Rh4SnAs3", "space_group": "Imm2", "property": "optical response and colour of a metal", "method": {"name": "r²SCAN", "program": "dft", "known_error": "In our tests on 21 metals, its reflectance near 633 nm missed the measured one by 4 percentage points in the median, but by 19 to 28 in copper, TiN and AuAl₂, and in an earlier test by 38 in VN."}, "notes": ["The spectrum is that of independent particles, without local fields or spin–orbit coupling. The free electrons' damping isn't calculated, but taken as 0.1 eV. The transitions between bands are smeared by 0.1 eV, and their lifetimes, which would smooth peaks and dips, are left out.", "A reflectance is a flat surface's at normal incidence, and the colour is that of its mirror reflection in daylight. They and ε are means over polarisations. The film is free-standing and has that mean ε, and the sunlight is AM1.5G. The sphere is far smaller than the wavelength, and a value for a range is a mean over photon energy.", "The lowest plasmon is taken as the first energy at which ε₁ rises through zero with an ε₂ under 2, or under 5 if that zero is sharp. The strongest peak of energy loss can lie far higher. Over 8 eV ε₁ often grazes zero, so the plasmon can be many eV wide, and another zero could have counted. Its energy hasn't been tested against measurement."], "caution": "The crystal's structure or ground state is in some doubt; see the notes after the results.", "structure": {"cell": {"a": 3.606, "b": 11.833, "c": 6.176}, "sites": [["Rh", "4d", 0, 0.1273, 0], ["Rh", "4d", 0, 0.3587, 0.0998], ["Sn", "2a", 0, 0, 0.39], ["As", "2b", 0, 0.5, 0.3734], ["As", "4d", 0, 0.2817, 0.7237]], "relaxed_in": "r²SCAN", "starting_structure": "a calculated one, made by putting other elements into a structure from the Materials Project or the Crystallography Open Database and relaxing it with the learned potential PET-OMat"}, "values": {"unscreened_plasma_energy_of_free_electrons_eV": 3.16, "least_unscreened_plasma_energy_over_polarisations_eV": 2.9, "polarisation_of_plasmon_and_onset": "along a", "lowest_plasmon_eV": 20.14, "interband_onset_eV": null, "reflectance_percent": {"450 nm": 46, "550 nm": 51, "633 nm": 52, "650 nm": 52}, "permittivity_at_633_nm": {"ε1": 4.9, "ε2": 19}, "interband_ε2": {"0.5 eV": 39, "0.75 eV": 38, "1 eV": 34, "1.25 eV": 23, "1.5 eV": 23, "2 eV": 19, "3 eV": 14, "5 eV": 12}, "colour_CIELAB": {"L*": 76, "a*": 0, "b*": 5, "C*": 5}, "sunlight_absorbed_by_an_opaque_piece_percent": 47, "daylight_through_a_10_nm_film_percent": 24, "width_of_hyperbolic_range_eV": 0.0, "absorption_of_a_small_sphere_in_water_um2_per_um3": {"400 to 700 nm": 13, "700 to 1350 nm": 4.9}, "mean_interband_ε2_from_800_to_2500_nm": 31}, "ground_state": {"method": "r²SCAN", "program": "dft", "energy_above_hull_meV_per_atom": 49, "magnetic_order": "none"}, "notes_on_the_results": {"notes": ["The free electrons' plasma energy is 3.16 eV (3.5 along a, 3.0 along b and 2.9 along c). The plasmon is given for light polarised along a, where the crystal conducts best. That polarisation's ε₁ first rises through zero at 0.73 eV, but with an ε₂ of 46 that is too damped to count as a plasmon. The lowest zero that is sharp, or has little loss, is the plasmon at 20.14 eV.", "For light polarised along a, the ε₂ of the transitions between bands is already over 1 at 0.3 eV, the lowest energy that is looked at, so no onset is given. A clear window, in which it stays under 1 just above the plasmon, is looked for only where the plasmon lies under 5 eV.", "At 633 nm, by axis, ε is −5.1 + 19i along a, 13 + 16i along b and 7.1 + 24i along c. Depending on the polarisation, it reflects 58% along a, 45% along b and 53% along c, a contrast of 14 points by the unrounded values.", "The absorption of a small sphere of it in water has no strong, clear peak between 0.5 and 5 eV, but rises to 42 μm² per μm³ by 5 eV. The sphere's plasmon needs ε₁ near −3.5 and a small ε₂.", "From 1.42 eV to 2.48 eV, ε₁ is negative for one polarisation and positive for another, and that is the widest of several such stretches. But to count as hyperbolic it has to be larger in size than ε₂ in both, and no such range is 0.05 eV wide. Within that stretch it comes nearest at 2.04 eV, where ε is −4.9 + 16i along a, 13 + 17i along b and 6.5 + 22i along c.", "The remaining notes are on the crystal's structure and ground state.", "Another structure of this formula, one from OQMD in space group Pm, lies 17 meV per atom below the crystal."]}, "run_times": {"this_property": ["r²SCAN single point with independent-particle optics (8 atoms, 480 k-points, 240-point k-mesh for the optics, 125 bands, k·p interpolation between the k-points): 2.6 min on 4 vCPUs (Intel Xeon)."]}}